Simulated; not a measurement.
{"material": "V on AlGaN₂(10-10)", "family": "contacts to nitride semiconductors", "design": {"semiconductor": "AlGaN2", "face": "(10-10)", "contact": "V"}, "name": "V on AlGaN₂(10-10)", "semiconductor": "AlGaN2", "semiconductor_face": "(10-10)", "contact": "V", "contact_structure": "bcc", "contact_space_group": "Im-3m", "spin": "none, so any magnetic order is left out", "terminating_element": null, "segregated_element": null, "method": "Periodic cells of alternating semiconductor and contact, each with two interfaces and its own orientation of the contact, which takes the strain. The learned potential PET-MAD chose each cell's endings and arrangement. Our DFT code then relaxed all but the semiconductor's middle in r²SCAN (PAW, 480 eV). A barrier joins r²SCAN's Fermi level to the bulk's HSE06 band edges through the electrostatic potential in that middle, with spin–orbit coupling in the valence edge. It is the named face's, and the interface energy is the mean of that face's and the opposite one's. The interface energy is against the bulk semiconductor and the strained contact, whose strain energy is the learned potential's, at the chemical potentials given, which are in the middle of any range that is left free, and against the pure element for any added atoms. That with no reservoir has each cell at the potentials that favour it least, of those that the two crystals allow with the difference between the two mixed elements held as given. A relaxation has settled once its forces are under 0.12 eV/Å and the next step promises under 0.03 eV, or once they are under 0.35 eV/Å and two steps have gained under 0.03 eV.", "check_against_measurements": {"summary": "This method failed its comparison with measurements on such contacts. Against published electron barriers of 13 contacts on GaN and AlN, it was 1.16 eV off (root mean square), though studies of n-type and p-type layers differ by more than that among themselves. Within one study, the difference between two contacts was 1.00 eV off, which is worse than the 0.42 eV of predicting none. AlGaN₂, BN, most compounds and interface energies are unchecked. That comparison came before the search was made to favour stoichiometric faces, and a rerun of most of its cases was still worse than predicting none. The calculated gaps of GaN and AlN are 3.15 and 5.61 eV, against a measured 3.43 (Liu et al., MRS Proceedings) and 6.02 (Physical Review B 82, 075208, 2010). So these values are this method's, and aren't known to be a real contact's.", "properties": {}}, "notes": ["this face is nonpolar, but the ordered crystal's two sides differ, so the barrier is one side's, and is rough, as the potential's slope in the semiconductor's middle is followed in a straight line to the face", "every interface is clean and at 0 K; the search lets the outer 3 to 4 Å of each crystal mix, which for a reactive metal can take up most or all of the contact, as that may be only 11 Å thick", "the search is short and can miss the lowest arrangement, and the barriers have no image lowering or band bending", "the k-mesh is shifted to leave out the zone's centre, so states at a band's very edge aren't sampled; a negative barrier means that the Fermi level lies in the band, and its size is rough", "VASP supplied the band edges' small steps from the k-mesh to the true extrema, and the spin–orbit shift", "the two mixed elements' chemical potentials differ as the energies of formation of AlN and GaN do, or as nearly as the contact allows", "in choosing the cells, any more or less N than a stoichiometric face has was priced at whichever end of the semiconductor's range of chemical potentials favours it least", "AlGaN₂ is an ordered crystal, which stands for the alloy with equal parts"], "caution": "Some of these results are doubtful; see the notes after them.", "electron_barrier_eV": 1.68, "hole_barrier_eV": 2.51, "hse06_band_gap_eV": 4.18, "interface_energy_J_per_m2": 0.51, "interface_energy_with_no_reservoir_J_per_m2": 0.93, "values_are": "means over the cells", "cells_without_a_result": 0, "barrier_standard_error_eV": 0.14, "barrier_standard_error_is": "from the 0.27 eV by which such a contact's cells usually scatter", "chemical_potentials_against_the_elements_eV": {"Al": -2.6, "Ga": -0.65, "N": -0.65, "V": 0.0}, "cells": [{"contact_face": "(110)", "contact_strains_percent": [2.3, -6.6], "area_angstrom2": 48.1, "formula": "Al24Ga26N55V47", "electron_barrier_eV": 1.54, "hole_barrier_eV": 2.64, "interface_energy_J_per_m2": 0.11, "rough_electron_barrier_at_the_opposite_face_eV": 1.47, "k_mesh": [6, 4, 1], "largest_force_eV_per_angstrom": 0.073, "relaxation_settled": true, "thickest_mixed_layer_angstrom": 1.5, "contact_atoms": 47, "contact_atoms_over_3.6_angstrom_from_the_semiconductors": 19, "structure_from_the_learned_potential": {"lattice_angstrom": [[0.0, 5.098, 0.0], [-9.436, 0.0, 0.0], [-3.406, 1.433, 36.446]], "species": ["V", "V", "V", "V", "V", "V", "V", "V", "V", "V", "V", "V", "V", "V", "N", "V", "V", "N", "N", "N", "Ga", "Ga", "N", "Al", "Al", "Al", "N", "N", "N", "Ga", "N", "N", "Ga", "Ga", "Al", "N", "Al", "Al", "N", "N", "N", "N", "N", "Ga", "Ga", "Ga", "Al", "N", "Al", "N", "Al", "N", "Ga", "N", "Ga", "N", "Ga", "N", "Al", "N", "Al", "N", "Al", "N", "Ga", "N", "Ga", "N", "Ga", "N", "Al", "N", "Al", "N", "Al", "N", "Ga", "N", "Ga", "N", "Ga", "N", "Al", "N", "Al", "N", "Al", "N", "Ga", "N", "Ga", "N", "Ga", "N", "Al", "N", "Al", "N", "Al", "N", "Ga", "N", "Ga", "N", "Ga", "N", "Al", "Al", "N", "Al", "N", "N", "N", "N", "Ga", "Ga", "N", "Ga", "V", "V", "N", "V", "N", "V", "V", "V", "V", "N", "V", "V", "V", "V", "V", "V", "V", "V", "V", "V", "V", "V", "V", "V", "V", "V", "V", "V", "V", "V", "V", "V", "V", "V"], "cartesian_positions_angstrom": [[-5.329, 4.16, -17.042], [-7.749, 0.829, -16.902], [-2.987, 2.159, -16.854], [-3.002, 4.746, -16.826], [-5.396, 1.533, -16.871], [-0.633, 0.237, -16.771], [-0.618, 2.795, -16.76], [-7.609, 3.382, -16.692], [-4.445, 3.07, -15.073], [-8.608, 1.859, -14.748], [-6.635, 5.008, -14.764], [-2.009, 3.849, -14.664], [-9.093, 4.521, -14.571], [-1.817, 1.214, -14.555], [-7.474, 3.34, -14.554], [-4.278, 0.511, -14.533], [-6.197, 2.479, -13.346], [-0.07, 0.783, -13.246], [-2.907, 0.28, -13.195], [-5.978, 0.662, -13.186], [-3.358, 2.534, -12.954], [-0.584, 2.706, -12.927], [-6.268, 3.177, -11.528], [-6.231, 5.093, -11.419], [-0.003, 0.068, -11.397], [-3.1, 5.044, -11.327], [-0.048, 3.272, -11.238], [-3.174, 3.166, -11.19], [-7.828, 0.579, -10.535], [-7.846, 2.544, -10.511], [-4.698, 0.543, -10.455], [-1.552, 0.584, -10.431], [-4.771, 2.498, -10.393], [-1.595, 2.526, -10.304], [-7.851, 5.1, -8.663], [-7.85, 3.201, -8.692], [-4.716, 5.086, -8.613], [-1.561, 5.1, -8.593], [-4.744, 3.195, -8.617], [-1.579, 3.215, -8.552], [-6.296, 0.574, -7.74], [-9.411, 0.581, -7.739], [-3.148, 0.576, -7.721], [-9.41, 2.546, -7.71], [-6.311, 2.537, -7.708], [-3.166, 2.537, -7.684], [-6.293, 0.008, -5.899], [-6.296, 3.211, -5.911], [-3.146, 0.008, -5.888], [-3.151, 3.214, -5.895], [-9.429, 0.01, -5.898], [-9.429, 3.214, -5.911], [-7.864, 2.55, -4.994], [-7.864, 0.584, -4.994], [-4.718, 2.55, -4.994], [-4.718, 0.584, -4.994], [-1.573, 2.55, -4.994], [-1.573, 0.584, -4.994], [-4.718, 0.012, -3.178], [-4.718, 3.217, -3.178], [-1.573, 0.012, -3.178], [-1.573, 3.217, -3.178], [-7.864, 0.012, -3.178], [-7.864, 3.217, -3.178], [-6.291, 2.55, -2.27], [-6.291, 0.584, -2.27], [-3.145, 2.55, -2.27], [-3.145, 0.584, -2.27], [-9.436, 2.55, -2.27], [-9.436, 0.584, -2.27], [-3.145, 0.012, -0.454], [-3.145, 3.217, -0.454], [-9.436, 0.012, -0.454], [-9.436, 3.217, -0.454], [-6.291, 0.012, -0.454], [-6.291, 3.217, -0.454], [-4.718, 2.55, 0.454], [-4.718, 0.584, 0.454], [-1.573, 2.55, 0.454], [-1.573, 0.584, 0.454], [-7.864, 2.55, 0.454], [-7.864, 0.584, 0.454], [-1.573, 0.012, 2.27], [-1.573, 3.217, 2.27], [-7.864, 0.012, 2.27], [-7.864, 3.217, 2.27], [-4.718, 0.012, 2.27], [-4.718, 3.217, 2.27], [-3.145, 2.55, 3.178], [-3.145, 0.584, 3.178], [-9.436, 2.55, 3.178], [-9.436, 0.584, 3.178], [-6.291, 2.55, 3.178], [-6.291, 0.584, 3.178], [-9.436, 0.012, 4.994], [-9.436, 3.217, 4.994], [-6.291, 0.012, 4.994], [-6.291, 3.217, 4.994], [-3.145, 0.012, 4.994], [-3.145, 3.217, 4.994], [-1.573, 2.547, 5.877], [-1.587, 0.584, 5.923], [-7.858, 2.538, 5.871], [-7.86, 0.586, 5.869], [-4.726, 2.553, 5.894], [-4.704, 0.589, 5.936], [-7.845, 5.101, 7.649], [-1.589, 5.114, 7.726], [-7.867, 3.228, 7.692], [-4.698, 5.134, 7.759], [-4.725, 3.249, 7.737], [-1.579, 3.219, 7.741], [-9.414, 0.569, 8.477], [-6.297, 0.661, 8.52], [-3.164, 2.56, 8.566], [-9.418, 2.516, 8.58], [-3.134, 0.606, 8.765], [-6.32, 2.677, 8.733], [-6.552, 0.563, 10.4], [-9.094, 0.574, 10.399], [-3.243, 3.082, 10.583], [-2.305, 4.773, 10.698], [-0.513, 3.982, 10.785], [-8.138, 3.178, 10.805], [-3.976, 1.314, 10.883], [-1.403, 2.28, 10.952], [-5.214, 3.488, 11.074], [-5.716, 1.602, 11.799], [-0.432, 3.968, 12.812], [-7.415, 1.951, 12.818], [-5.2, 0.07, 12.967], [-2.837, 3.211, 12.913], [-7.497, 4.465, 12.93], [-0.435, 1.403, 12.957], [-2.784, 0.657, 13.049], [-5.056, 2.627, 13.335], [-1.606, 2.324, 15.169], [-1.611, 4.837, 15.158], [-3.96, 4.2, 15.247], [-6.369, 3.589, 15.234], [-8.702, 2.968, 15.1], [-3.955, 1.622, 15.279], [-6.384, 1.007, 15.174], [-8.74, 0.419, 15.091], [-2.812, 3.272, 17.457], [-2.832, 0.688, 17.426], [-5.185, 0.081, 17.441], [-7.541, 4.533, 17.327], [-0.466, 3.903, 17.355], [-5.173, 2.628, 17.444], [-7.53, 1.997, 17.341], [-0.466, 1.362, 17.368]]}, "structure_relaxed_in_r2scan": {"lattice_angstrom": [[0.0, 5.098, 0.0], [-9.436, 0.0, 0.0], [-3.432, 1.403, 36.459]], "species": ["V", "V", "V", "V", "V", "V", "V", "V", "V", "V", "V", "V", "V", "V", "N", "V", "V", "N", "N", "N", "Ga", "Ga", "N", "Al", "Al", "Al", "N", "N", "N", "Ga", "N", "N", "Ga", "Ga", "Al", "N", "Al", "Al", "N", "N", "N", "N", "N", "Ga", "Ga", "Ga", "Al", "N", "Al", "N", "Al", "N", "Ga", "N", "Ga", "N", "Ga", "N", "Al", "N", "Al", "N", "Al", "N", "Ga", "N", "Ga", "N", "Ga", "N", "Al", "N", "Al", "N", "Al", "N", "Ga", "N", "Ga", "N", "Ga", "N", "Al", "N", "Al", "N", "Al", "N", "Ga", "N", "Ga", "N", "Ga", "N", "Al", "N", "Al", "N", "Al", "N", "Ga", "N", "Ga", "N", "Ga", "N", "Al", "Al", "N", "Al", "N", "N", "N", "N", "Ga", "Ga", "N", "Ga", "V", "V", "N", "V", "N", "V", "V", "V", "V", "N", "V", "V", "V", "V", "V", "V", "V", "V", "V", "V", "V", "V", "V", "V", "V", "V", "V", "V", "V", "V", "V", "V", "V", "V"], "cartesian_positions_angstrom": [[-5.318, 4.219, -17.045], [-7.733, 0.88, -16.902], [-2.979, 2.172, -16.896], [-2.981, 4.752, -16.823], [-5.391, 1.56, -16.826], [-0.654, 0.276, -16.777], [-0.634, 2.823, -16.756], [-7.599, 3.44, -16.669], [-4.492, 3.076, -15.102], [-8.492, 1.812, -14.778], [-6.62, 5.092, -14.726], [-2.052, 3.871, -14.672], [-9.146, 4.556, -14.539], [-1.812, 1.2, -14.569], [-7.535, 3.432, -14.567], [-4.274, 0.523, -14.54], [-6.212, 2.494, -13.413], [-0.038, 0.817, -13.217], [-2.912, 0.364, -13.153], [-5.901, 0.687, -13.131], [-3.355, 2.527, -12.974], [-0.557, 2.728, -12.963], [-6.276, 3.189, -11.512], [-6.218, 5.092, -11.411], [-0.002, 0.076, -11.399], [-3.105, 5.056, -11.33], [-0.051, 3.279, -11.233], [-3.18, 3.176, -11.191], [-7.823, 0.588, -10.518], [-7.844, 2.553, -10.531], [-4.694, 0.558, -10.427], [-1.55, 0.592, -10.413], [-4.785, 2.513, -10.413], [-1.598, 2.534, -10.326], [-7.852, 5.105, -8.676], [-7.851, 3.205, -8.681], [-4.716, 5.092, -8.618], [-1.561, 5.103, -8.605], [-4.744, 3.199, -8.606], [-1.58, 3.216, -8.548], [-6.297, 0.579, -7.727], [-9.412, 0.584, -7.728], [-3.145, 0.579, -7.708], [-9.41, 2.548, -7.722], [-6.312, 2.541, -7.714], [-3.167, 2.539, -7.695], [-6.294, 0.008, -5.908], [-6.296, 3.21, -5.902], [-3.146, 0.007, -5.896], [-3.151, 3.212, -5.889], [-9.429, 0.01, -5.907], [-9.429, 3.211, -5.904], [-7.864, 2.55, -4.994], [-7.864, 0.584, -4.994], [-4.718, 2.55, -4.994], [-4.718, 0.584, -4.994], [-1.573, 2.55, -4.994], [-1.573, 0.584, -4.994], [-4.718, 0.012, -3.178], [-4.718, 3.217, -3.178], [-1.573, 0.012, -3.178], [-1.573, 3.217, -3.178], [-7.864, 0.012, -3.178], [-7.864, 3.217, -3.178], [-6.291, 2.55, -2.27], [-6.291, 0.584, -2.27], [-3.145, 2.55, -2.27], [-3.145, 0.584, -2.27], [-9.436, 2.55, -2.27], [-9.436, 0.584, -2.27], [-3.145, 0.012, -0.454], [-3.145, 3.217, -0.454], [-9.436, 0.012, -0.454], [-9.436, 3.217, -0.454], [-6.291, 0.012, -0.454], [-6.291, 3.217, -0.454], [-4.718, 2.55, 0.454], [-4.718, 0.584, 0.454], [-1.573, 2.55, 0.454], [-1.573, 0.584, 0.454], [-7.864, 2.55, 0.454], [-7.864, 0.584, 0.454], [-1.573, 0.012, 2.27], [-1.573, 3.217, 2.27], [-7.864, 0.012, 2.27], [-7.864, 3.217, 2.27], [-4.718, 0.012, 2.27], [-4.718, 3.217, 2.27], [-3.145, 2.55, 3.178], [-3.145, 0.584, 3.178], [-9.436, 2.55, 3.178], [-9.436, 0.584, 3.178], [-6.291, 2.55, 3.178], [-6.291, 0.584, 3.178], [-9.436, 0.012, 4.994], [-9.436, 3.217, 4.994], [-6.291, 0.012, 4.994], [-6.291, 3.217, 4.994], [-3.145, 0.012, 4.994], [-3.145, 3.217, 4.994], [-1.573, 2.55, 5.898], [-1.583, 0.588, 5.9], [-7.855, 2.538, 5.885], [-7.859, 0.591, 5.853], [-4.729, 2.552, 5.917], [-4.706, 0.59, 5.92], [-7.831, 5.101, 7.648], [-1.588, 5.119, 7.724], [-7.856, 3.232, 7.676], [-4.695, 5.129, 7.775], [-4.723, 3.242, 7.729], [-1.572, 3.221, 7.741], [-9.403, 0.584, 8.451], [-6.301, 0.655, 8.522], [-3.167, 2.549, 8.592], [-9.399, 2.529, 8.587], [-3.125, 0.598, 8.732], [-6.317, 2.691, 8.774], [-6.54, 0.564, 10.41], [-9.128, 0.546, 10.367], [-3.261, 3.094, 10.559], [-2.271, 4.772, 10.66], [-0.498, 3.972, 10.773], [-8.153, 3.155, 10.87], [-4.012, 1.353, 10.96], [-1.412, 2.278, 10.983], [-5.232, 3.502, 11.126], [-5.777, 1.625, 11.822], [-0.452, 3.948, 12.836], [-7.45, 1.95, 12.858], [-5.217, 0.098, 13.012], [-2.841, 3.252, 12.926], [-7.519, 4.471, 12.918], [-0.451, 1.4, 12.954], [-2.806, 0.691, 13.043], [-5.063, 2.635, 13.353], [-1.618, 2.333, 15.186], [-1.636, 4.86, 15.157], [-3.968, 4.218, 15.252], [-6.382, 3.624, 15.259], [-8.728, 2.985, 15.113], [-3.981, 1.644, 15.297], [-6.432, 1.046, 15.188], [-8.776, 0.43, 15.09], [-2.85, 3.3, 17.464], [-2.863, 0.725, 17.43], [-5.206, 0.085, 17.465], [-7.567, 4.536, 17.306], [-0.481, 3.914, 17.392], [-5.211, 2.643, 17.473], [-7.561, 2.007, 17.359], [-0.51, 1.375, 17.383]]}}, {"contact_face": "(110)", "contact_strains_percent": [5.3, -3.1], "area_angstrom2": 64.1, "formula": "Al30Ga32N68V70", "electron_barrier_eV": 1.88, "hole_barrier_eV": 2.3, "interface_energy_J_per_m2": 0.46, "rough_electron_barrier_at_the_opposite_face_eV": 1.94, "k_mesh": [4, 4, 1], "largest_force_eV_per_angstrom": 0.179, "relaxation_settled": false, "thickest_mixed_layer_angstrom": 0.7, "contact_atoms": 70, "contact_atoms_over_3.6_angstrom_from_the_semiconductors": 34, "structure_from_the_learned_potential": {"lattice_angstrom": [[3.145, 5.098, 0.0], [-9.436, 5.098, 0.0], [-2.536, 0.515, 36.858]], "species": ["V", "V", "V", "V", "V", "V", "V", "V", "V", "V", "V", "V", "V", "V", "N", "V", "V", "V", "V", "V", "V", "N", "N", "N", "N", "Ga", "Ga", "Ga", "N", "Al", "Al", "Al", "Al", "N", "N", "N", "N", "N", "N", "N", "Ga", "Ga", "Ga", "Ga", "Al", "N", "Al", "N", "Al", "N", "Al", "N", "Ga", "N", "Ga", "N", "Ga", "N", "Ga", "N", "Al", "N", "Al", "N", "Al", "N", "Al", "N", "Ga", "N", "Ga", "N", "Ga", "N", "Ga", "N", "Al", "N", "Al", "N", "Al", "N", "Al", "N", "Ga", "N", "Ga", "N", "Ga", "N", "Ga", "N", "Al", "N", "Al", "N", "Al", "N", "Al", "N", "Ga", "N", "Ga", "N", "Ga", "N", "Ga", "N", "Al", "N", "Al", "N", "Al", "N", "Al", "N", "Ga", "N", "Ga", "N", "Ga", "N", "Ga", "N", "Al", "Al", "Al", "Al", "N", "N", "N", "N", "N", "N", "N", "N", "Ga", "Ga", "Ga", "Ga", "Ga", "Al", "Al", "N", "N", "N", "N", "N", "V", "V", "V", "V", "V", "V", "V", "V", "N", "N", "V", "V", "V", "V", "V", "V", "V", "V", "V", "V", "V", "V", "V", "V", "V", "V", "V", "V", "V", "V", "V", "V", "V", "V", "V", "V", "V", "V", "V", "V", "V", "V", "V", "V", "V", "V", "V", "V", "V", "V", "V", "V"], "cartesian_positions_angstrom": [[-3.24, 7.646, -14.127], [2.683, 5.132, -14.105], [-3.875, 2.609, -14.078], [0.22, 5.1, -14.058], [-4.876, 5.124, -14.053], [-1.334, 2.604, -14.021], [-2.313, 5.109, -14.032], [1.163, 2.496, -13.986], [-5.773, 7.588, -13.96], [-7.417, 5.088, -13.89], [-7.087, 8.958, -12.065], [-2.265, 1.337, -12.064], [-5.654, 3.884, -12.047], [-1.551, 6.34, -12.045], [-5.579, 7.703, -11.992], [-4.099, 6.396, -11.98], [-0.341, 3.95, -11.937], [-3.023, 3.988, -11.881], [0.161, 1.072, -11.798], [-6.645, 6.101, -11.712], [-4.697, 8.862, -10.795], [1.547, 5.225, -10.684], [-4.752, 5.094, -10.707], [-1.658, 4.908, -10.646], [-7.924, 5.662, -10.329], [1.23, 2.637, -10.237], [-4.512, 2.734, -10.209], [-1.537, 2.716, -10.199], [-4.695, 8.389, -8.818], [1.566, 5.056, -8.703], [-4.712, 5.107, -8.72], [-1.596, 5.03, -8.679], [-7.856, 5.168, -8.521], [1.556, 3.19, -8.49], [-4.686, 3.234, -8.456], [-1.577, 3.163, -8.397], [-0.018, 5.647, -7.793], [-3.153, 5.702, -7.817], [-6.237, 5.714, -7.749], [-0.038, 0.562, -7.714], [-6.217, 7.67, -7.774], [-3.191, 7.656, -7.769], [-3.16, 2.481, -7.598], [0.005, 2.502, -7.581], [-3.149, 5.124, -5.918], [-3.146, 3.227, -5.862], [-0.001, 5.101, -5.899], [0.004, 3.224, -5.847], [-6.276, 5.11, -5.898], [-3.164, 8.306, -5.944], [-0.01, -0.018, -5.876], [-6.275, 8.294, -5.939], [-4.718, 2.55, -4.994], [-1.573, 5.681, -4.994], [-1.573, 2.55, -4.994], [1.573, 5.681, -4.994], [-4.718, 7.647, -4.994], [-4.718, 5.681, -4.994], [1.573, 2.55, -4.994], [-7.864, 5.681, -4.994], [-1.573, 5.109, -3.178], [-1.573, 3.217, -3.178], [1.573, 5.109, -3.178], [1.573, 3.217, -3.178], [-4.718, 5.109, -3.178], [-4.718, 3.217, -3.178], [-7.864, 5.109, -3.178], [-4.718, 8.314, -3.178], [-3.145, 2.55, -2.27], [0.0, 5.681, -2.27], [0.0, 2.55, -2.27], [0.0, 0.584, -2.27], [-3.145, 7.647, -2.27], [-3.145, 5.681, -2.27], [-6.291, 7.647, -2.27], [-6.291, 5.681, -2.27], [0.0, 5.109, -0.454], [0.0, 3.217, -0.454], [0.0, 0.012, -0.454], [-6.291, 8.314, -0.454], [-3.145, 5.109, -0.454], [-3.145, 3.217, -0.454], [-6.291, 5.109, -0.454], [-3.145, 8.314, -0.454], [-1.573, 2.55, 0.454], [1.573, 5.681, 0.454], [1.573, 2.55, 0.454], [-7.864, 5.681, 0.454], [-4.718, 2.55, 0.454], [-1.573, 5.681, 0.454], [-4.718, 7.647, 0.454], [-4.718, 5.681, 0.454], [1.573, 5.109, 2.27], [1.573, 3.217, 2.27], [-7.864, 5.109, 2.27], [-4.718, 8.314, 2.27], [-1.573, 5.109, 2.27], [-1.573, 3.217, 2.27], [-4.718, 5.109, 2.27], [-4.718, 3.217, 2.27], [0.0, 2.55, 3.178], [0.0, 0.584, 3.178], [-6.291, 7.647, 3.178], [-6.291, 5.681, 3.178], [-3.145, 2.55, 3.178], [0.0, 5.681, 3.178], [-3.145, 7.647, 3.178], [-3.145, 5.681, 3.178], [0.0, 0.012, 4.994], [-6.291, 8.314, 4.994], [-6.291, 5.109, 4.994], [-3.145, 8.314, 4.994], [0.0, 5.109, 4.994], [0.0, 3.217, 4.994], [-3.145, 5.109, 4.994], [-3.145, 3.217, 4.994], [1.576, 2.551, 5.91], [-7.862, 5.686, 5.875], [-4.728, 7.647, 5.914], [-4.725, 5.686, 5.902], [-1.574, 2.557, 5.9], [1.575, 5.691, 5.85], [-4.712, 2.548, 5.903], [-1.57, 5.684, 5.886], [1.575, 5.11, 7.608], [-7.853, 5.147, 7.653], [-1.614, 5.102, 7.699], [-4.679, 5.126, 7.724], [-1.596, 3.208, 7.746], [1.6, 3.218, 7.771], [-4.725, 3.23, 7.782], [-4.722, 8.349, 7.83], [-0.016, 0.638, 8.458], [0.015, 5.688, 8.47], [-3.134, 5.693, 8.552], [-6.291, 5.734, 8.549], [-3.143, 7.522, 8.518], [-3.147, 2.546, 8.682], [-0.019, 2.621, 8.71], [-6.294, 7.718, 8.803], [0.19, 4.798, 10.159], [-6.413, 5.049, 10.221], [-0.089, 0.231, 10.227], [-3.296, 2.773, 10.586], [-6.31, 8.552, 10.762], [-7.912, 5.915, 11.031], [-3.286, 8.403, 11.107], [-5.108, 5.731, 11.337], [-1.604, 7.331, 11.618], [-3.031, 4.066, 11.95], [-2.236, 1.569, 11.962], [-6.61, 7.003, 12.123], [0.285, 1.948, 12.148], [-4.964, 9.381, 12.21], [1.917, 4.302, 12.248], [-4.013, 6.878, 12.277], [-2.363, 5.781, 12.318], [-1.31, 3.133, 12.332], [-0.636, 4.839, 12.454], [-5.586, 4.394, 12.601], [-2.354, 5.706, 14.284], [-1.439, 3.04, 14.278], [-0.387, 0.518, 14.272], [-3.891, 3.07, 14.307], [-5.797, 8.178, 14.33], [1.141, 3.089, 14.319], [-7.37, 5.648, 14.379], [-3.299, 8.186, 14.517], [0.263, 5.656, 14.471], [-4.84, 5.68, 14.545], [-5.02, 9.465, 16.489], [-1.521, 6.906, 16.49], [-5.637, 4.352, 16.541], [-6.607, 6.924, 16.489], [1.913, 4.348, 16.452], [-2.175, 1.797, 16.474], [-3.107, 4.323, 16.471], [-4.062, 6.893, 16.496], [0.325, 1.809, 16.422], [-0.616, 4.352, 16.48], [-7.388, 5.643, 18.608], [-3.904, 3.069, 18.608], [-4.859, 5.625, 18.603], [-5.81, 8.192, 18.601], [-0.453, 0.53, 18.591], [-1.387, 3.071, 18.584], [-2.334, 5.611, 18.598], [-3.279, 8.175, 18.602], [1.118, 3.081, 18.588], [0.18, 5.615, 18.592], [-6.613, 6.916, 20.711], [-3.112, 4.331, 20.726], [-4.075, 6.904, 20.689], [-5.023, 9.464, 20.709], [0.31, 1.798, 20.723], [-0.596, 4.307, 20.707], [-1.559, 6.904, 20.712], [-5.633, 4.363, 20.7], [1.912, 4.367, 20.746], [-2.176, 1.798, 20.73]]}, "structure_relaxed_in_r2scan": {"lattice_angstrom": [[3.145, 5.098, 0.0], [-9.436, 5.098, 0.0], [-2.801, -0.035, 36.757]], "species": ["V", "V", "V", "V", "V", "V", "V", "V", "V", "V", "V", "V", "V", "V", "N", "V", "V", "V", "V", "V", "V", "N", "N", "N", "N", "Ga", "Ga", "Ga", "N", "Al", "Al", "Al", "Al", "N", "N", "N", "N", "N", "N", "N", "Ga", "Ga", "Ga", "Ga", "Al", "N", "Al", "N", "Al", "N", "Al", "N", "Ga", "N", "Ga", "N", "Ga", "N", "Ga", "N", "Al", "N", "Al", "N", "Al", "N", "Al", "N", "Ga", "N", "Ga", "N", "Ga", "N", "Ga", "N", "Al", "N", "Al", "N", "Al", "N", "Al", "N", "Ga", "N", "Ga", "N", "Ga", "N", "Ga", "N", "Al", "N", "Al", "N", "Al", "N", "Al", "N", "Ga", "N", "Ga", "N", "Ga", "N", "Ga", "N", "Al", "N", "Al", "N", "Al", "N", "Al", "N", "Ga", "N", "Ga", "N", "Ga", "N", "Ga", "N", "Al", "Al", "Al", "Al", "N", "N", "N", "N", "N", "N", "N", "N", "Ga", "Ga", "Ga", "Ga", "Ga", "Al", "Al", "N", "N", "N", "N", "N", "V", "V", "V", "V", "V", "V", "V", "V", "N", "N", "V", "V", "V", "V", "V", "V", "V", "V", "V", "V", "V", "V", "V", "V", "V", "V", "V", "V", "V", "V", "V", "V", "V", "V", "V", "V", "V", "V", "V", "V", "V", "V", "V", "V", "V", "V", "V", "V", "V", "V", "V", "V"], "cartesian_positions_angstrom": [[-3.276, 7.902, -14.069], [2.716, 5.29, -14.016], [-3.919, 2.76, -14.15], [0.173, 5.246, -14.136], [-4.864, 5.336, -14.044], [-1.384, 2.726, -14.105], [-2.379, 5.273, -14.101], [1.15, 2.723, -14.036], [-5.751, 7.879, -13.924], [-7.344, 5.354, -13.942], [-7.383, 9.157, -12.014], [-2.4, 1.453, -12.106], [-5.551, 4.055, -12.037], [-1.672, 6.431, -12.104], [-5.711, 7.874, -11.94], [-4.113, 6.61, -11.895], [-0.584, 3.963, -12.021], [-3.049, 4.06, -11.92], [0.097, 1.37, -11.884], [-6.659, 6.351, -11.742], [-4.804, 9.394, -11.658], [1.66, 5.542, -10.618], [-4.81, 5.252, -10.696], [-1.6, 5.098, -10.66], [-7.93, 5.793, -10.377], [1.167, 2.689, -10.188], [-4.462, 2.709, -10.22], [-1.554, 2.594, -10.184], [-4.717, 8.337, -8.682], [1.593, 5.118, -8.67], [-4.734, 5.143, -8.715], [-1.59, 5.048, -8.695], [-7.864, 5.074, -8.617], [1.552, 3.256, -8.474], [-4.686, 3.25, -8.477], [-1.569, 3.177, -8.42], [-0.018, 5.677, -7.78], [-3.141, 5.69, -7.804], [-6.279, 5.696, -7.758], [-0.007, 0.59, -7.713], [-6.22, 7.658, -7.766], [-3.209, 7.665, -7.77], [-3.166, 2.517, -7.601], [0.02, 2.519, -7.58], [-3.152, 5.129, -5.933], [-3.143, 3.23, -5.847], [-0.004, 5.11, -5.911], [-0.001, 3.232, -5.832], [-6.286, 5.104, -5.925], [-3.147, 8.298, -5.914], [-0.001, -0.02, -5.898], [-6.29, 8.292, -5.904], [-4.718, 2.55, -4.994], [-1.573, 5.681, -4.994], [-1.573, 2.55, -4.994], [1.573, 5.681, -4.994], [-4.718, 7.647, -4.994], [-4.718, 5.681, -4.994], [1.573, 2.55, -4.994], [-7.864, 5.681, -4.994], [-1.573, 5.109, -3.178], [-1.573, 3.217, -3.178], [1.573, 5.109, -3.178], [1.573, 3.217, -3.178], [-4.718, 5.109, -3.178], [-4.718, 3.217, -3.178], [-7.864, 5.109, -3.178], [-4.718, 8.314, -3.178], [-3.145, 2.55, -2.27], [0.0, 5.681, -2.27], [0.0, 2.55, -2.27], [0.0, 0.584, -2.27], [-3.145, 7.647, -2.27], [-3.145, 5.681, -2.27], [-6.291, 7.647, -2.27], [-6.291, 5.681, -2.27], [0.0, 5.109, -0.454], [0.0, 3.217, -0.454], [0.0, 0.012, -0.454], [-6.291, 8.314, -0.454], [-3.145, 5.109, -0.454], [-3.145, 3.217, -0.454], [-6.291, 5.109, -0.454], [-3.145, 8.314, -0.454], [-1.573, 2.55, 0.454], [1.573, 5.681, 0.454], [1.573, 2.55, 0.454], [-7.864, 5.681, 0.454], [-4.718, 2.55, 0.454], [-1.573, 5.681, 0.454], [-4.718, 7.647, 0.454], [-4.718, 5.681, 0.454], [1.573, 5.109, 2.27], [1.573, 3.217, 2.27], [-7.864, 5.109, 2.27], [-4.718, 8.314, 2.27], [-1.573, 5.109, 2.27], [-1.573, 3.217, 2.27], [-4.718, 5.109, 2.27], [-4.718, 3.217, 2.27], [0.0, 2.55, 3.178], [0.0, 0.584, 3.178], [-6.291, 7.647, 3.178], [-6.291, 5.681, 3.178], [-3.145, 2.55, 3.178], [0.0, 5.681, 3.178], [-3.145, 7.647, 3.178], [-3.145, 5.681, 3.178], [0.0, 0.012, 4.994], [-6.291, 8.314, 4.994], [-6.291, 5.109, 4.994], [-3.145, 8.314, 4.994], [0.0, 5.109, 4.994], [0.0, 3.217, 4.994], [-3.145, 5.109, 4.994], [-3.145, 3.217, 4.994], [1.577, 2.553, 5.922], [-7.86, 5.689, 5.869], [-4.73, 7.649, 5.926], [-4.726, 5.691, 5.894], [-1.572, 2.554, 5.909], [1.574, 5.692, 5.842], [-4.712, 2.546, 5.908], [-1.569, 5.686, 5.874], [1.574, 5.114, 7.616], [-7.854, 5.159, 7.665], [-1.613, 5.098, 7.699], [-4.682, 5.13, 7.729], [-1.605, 3.208, 7.732], [1.61, 3.223, 7.757], [-4.721, 3.234, 7.768], [-4.726, 8.358, 7.82], [-0.014, 0.653, 8.445], [0.006, 5.663, 8.475], [-3.134, 5.71, 8.53], [-6.285, 5.734, 8.561], [-3.143, 7.538, 8.518], [-3.145, 2.51, 8.66], [-0.017, 2.636, 8.723], [-6.299, 7.733, 8.814], [0.173, 4.73, 10.189], [-6.402, 5.107, 10.269], [-0.085, 0.282, 10.227], [-3.29, 2.736, 10.557], [-6.328, 8.593, 10.726], [-7.906, 5.978, 11.017], [-3.284, 8.431, 11.132], [-5.09, 5.781, 11.38], [-1.643, 7.347, 11.573], [-2.99, 4.043, 11.914], [-2.222, 1.542, 11.893], [-6.586, 7.065, 12.133], [0.305, 2.043, 12.122], [-4.931, 9.422, 12.22], [1.938, 4.303, 12.209], [-4.009, 6.935, 12.32], [-2.376, 5.782, 12.305], [-1.286, 3.14, 12.25], [-0.651, 4.881, 12.566], [-5.543, 4.423, 12.63], [-2.497, 5.603, 14.275], [-1.479, 2.98, 14.213], [-0.434, 0.491, 14.244], [-3.917, 3.017, 14.271], [-5.84, 8.178, 14.337], [1.102, 3.065, 14.332], [-7.433, 5.645, 14.369], [-3.353, 8.171, 14.518], [0.229, 5.624, 14.485], [-4.933, 5.668, 14.659], [-5.159, 9.396, 16.461], [-1.618, 6.795, 16.478], [-5.75, 4.259, 16.593], [-6.764, 6.838, 16.475], [1.779, 4.241, 16.418], [-2.255, 1.681, 16.4], [-3.186, 4.22, 16.446], [-4.164, 6.848, 16.5], [0.21, 1.691, 16.366], [-0.701, 4.227, 16.469], [-7.619, 5.474, 18.565], [-4.03, 2.874, 18.548], [-5.019, 5.459, 18.623], [-6.032, 8.019, 18.564], [-0.648, 0.348, 18.534], [-1.487, 2.879, 18.51], [-2.421, 5.407, 18.524], [-3.458, 7.992, 18.515], [0.952, 2.856, 18.523], [0.06, 5.391, 18.553], [-6.882, 6.652, 20.643], [-3.302, 4.006, 20.572], [-4.319, 6.609, 20.569], [-5.289, 9.206, 20.62], [0.103, 1.529, 20.664], [-0.771, 4.023, 20.668], [-1.748, 6.582, 20.615], [-5.896, 4.073, 20.61], [1.686, 4.094, 20.691], [-2.352, 1.496, 20.648]]}}, {"contact_face": "(211)", "contact_strains_percent": [-0.6, -1.3], "area_angstrom2": 64.1, "formula": "Al37Ga40N81V56", "electron_barrier_eV": 1.79, "hole_barrier_eV": 2.4, "interface_energy_J_per_m2": 0.68, "rough_electron_barrier_at_the_opposite_face_eV": 0.98, "k_mesh": [6, 2, 1], "largest_force_eV_per_angstrom": 0.097, "relaxation_settled": true, "thickest_mixed_layer_angstrom": 1.7, "contact_atoms": 56, "contact_atoms_over_3.6_angstrom_from_the_semiconductors": 21, "structure_from_the_learned_potential": {"lattice_angstrom": [[0.0, 5.098, 0.0], [-12.582, 0.0, 0.0], [5.254, -0.78, 38.53]], "species": ["V", "V", "V", "V", "V", "V", "V", "V", "V", "V", "V", "V", "N", "V", "V", "Ga", "Ga", "N", "N", "N", "Ga", "Ga", "N", "N", "Al", "Al", "Al", "N", "N", "Al", "Ga", "N", "N", "Ga", "N", "N", "Ga", "Ga", "N", "N", "Al", "Al", "N", "Al", "Al", "N", "N", "N", "N", "N", "Ga", "Ga", "Ga", "Ga", "Al", "N", "Al", "N", "Al", "N", "Al", "N", "Ga", "N", "Ga", "N", "Ga", "N", "Ga", "N", "Al", "N", "Al", "N", "Al", "N", "Al", "N", "Ga", "N", "Ga", "N", "Ga", "N", "Ga", "N", "Al", "N", "Al", "N", "Al", "N", "Al", "N", "Ga", "N", "Ga", "N", "Ga", "N", "Ga", "N", "Al", "N", "Al", "N", "Al", "N", "Al", "N", "Ga", "N", "Ga", "N", "Ga", "N", "Ga", "N", "Al", "N", "Al", "N", "Al", "N", "Al", "N", "Ga", "N", "Ga", "N", "Ga", "N", "Ga", "N", "Al", "Al", "Al", "Al", "N", "N", "N", "N", "N", "N", "Ga", "N", "N", "Ga", "Ga", "Ga", "Al", "Al", "Al", "Al", "N", "N", "N", "N", "N", "N", "N", "N", "Ga", "Ga", "Ga", "Ga", "Al", "V", "N", "V", "V", "N", "N", "V", "V", "N", "V", "N", "V", "V", "V", "V", "V", "V", "V", "V", "V", "V", "V", "V", "V", "V", "V", "V", "V", "V", "V", "V", "V", "V", "V", "V", "V", "V", "V", "V", "V", "V", "V", "V", "V", "V", "V", "V"], "cartesian_positions_angstrom": [[-0.182, 2.605, -16.099], [-8.707, 5.057, -16.112], [-4.421, 5.103, -16.071], [-8.716, 2.489, -16.02], [-0.19, 5.078, -15.9], [-4.436, 2.575, -15.706], [-6.643, 1.653, -15.0], [-6.658, 4.212, -14.934], [-2.318, 4.219, -14.784], [-2.052, 1.56, -14.721], [-10.706, 4.233, -14.709], [-10.845, 1.631, -14.621], [-0.154, 1.369, -14.469], [-4.606, 0.463, -13.813], [-8.43, 0.536, -13.793], [-0.258, 3.183, -13.463], [-8.834, 3.015, -13.419], [-10.192, 0.303, -13.177], [-2.808, 0.35, -13.175], [-6.516, 0.397, -13.265], [-3.344, 2.726, -13.046], [-5.844, 2.792, -13.046], [-0.017, 3.217, -11.467], [-9.371, 3.189, -11.448], [-9.557, 5.056, -11.358], [-3.095, 5.08, -11.32], [-6.342, 5.095, -11.342], [-3.146, 3.205, -11.217], [-6.258, 3.215, -11.256], [-12.582, 5.001, -11.057], [-10.976, 2.534, -10.574], [-7.933, 0.566, -10.5], [-4.722, 0.573, -10.483], [-1.546, 2.531, -10.436], [-11.036, 0.59, -10.4], [-1.559, 0.586, -10.404], [-7.877, 2.524, -10.452], [-4.711, 2.524, -10.338], [-11.007, 3.2, -8.722], [-1.551, 3.204, -8.635], [-7.881, 5.088, -8.633], [-4.727, 5.09, -8.611], [-7.869, 3.199, -8.651], [-11.0, 5.09, -8.57], [-1.578, 5.091, -8.554], [-4.717, 3.207, -8.572], [-6.306, 0.575, -7.745], [-3.154, 0.58, -7.72], [-9.434, 0.578, -7.722], [-12.576, 0.575, -7.71], [-12.555, 2.541, -7.724], [-9.443, 2.544, -7.734], [-6.31, 2.54, -7.698], [-3.133, 2.544, -7.692], [-6.294, 0.008, -5.896], [-6.295, 3.212, -5.905], [-3.149, 0.008, -5.881], [-3.14, 3.215, -5.902], [-12.579, 0.004, -5.877], [-12.576, 3.209, -5.922], [-9.433, 0.006, -5.887], [-9.442, 3.209, -5.928], [-7.864, 2.55, -4.994], [-7.864, 0.584, -4.994], [-4.718, 2.55, -4.994], [-4.718, 0.584, -4.994], [-1.573, 2.55, -4.994], [-1.573, 0.584, -4.994], [-11.009, 2.55, -4.994], [-11.009, 0.584, -4.994], [-4.718, 0.012, -3.178], [-4.718, 3.217, -3.178], [-1.573, 0.012, -3.178], [-1.573, 3.217, -3.178], [-11.009, 0.012, -3.178], [-11.009, 3.217, -3.178], [-7.864, 0.012, -3.178], [-7.864, 3.217, -3.178], [-6.291, 2.55, -2.27], [-6.291, 0.584, -2.27], [-3.145, 2.55, -2.27], [-3.145, 0.584, -2.27], [-12.582, 2.55, -2.27], [-12.582, 0.584, -2.27], [-9.436, 2.55, -2.27], [-9.436, 0.584, -2.27], [-3.145, 0.012, -0.454], [-3.145, 3.217, -0.454], [-12.582, 0.012, -0.454], [-12.582, 3.217, -0.454], [-9.436, 0.012, -0.454], [-9.436, 3.217, -0.454], [-6.291, 0.012, -0.454], [-6.291, 3.217, -0.454], [-4.718, 2.55, 0.454], [-4.718, 0.584, 0.454], [-1.573, 2.55, 0.454], [-1.573, 0.584, 0.454], [-11.009, 2.55, 0.454], [-11.009, 0.584, 0.454], [-7.864, 2.55, 0.454], [-7.864, 0.584, 0.454], [-1.573, 0.012, 2.27], [-1.573, 3.217, 2.27], [-11.009, 0.012, 2.27], [-11.009, 3.217, 2.27], [-7.864, 0.012, 2.27], [-7.864, 3.217, 2.27], [-4.718, 0.012, 2.27], [-4.718, 3.217, 2.27], [-3.145, 2.55, 3.178], [-3.145, 0.584, 3.178], [-12.582, 2.55, 3.178], [-12.582, 0.584, 3.178], [-9.436, 2.55, 3.178], [-9.436, 0.584, 3.178], [-6.291, 2.55, 3.178], [-6.291, 0.584, 3.178], [-12.582, 0.012, 4.994], [-12.582, 3.217, 4.994], [-9.436, 0.012, 4.994], [-9.436, 3.217, 4.994], [-6.291, 0.012, 4.994], [-6.291, 3.217, 4.994], [-3.145, 0.012, 4.994], [-3.145, 3.217, 4.994], [-1.575, 2.552, 5.899], [-1.573, 0.587, 5.903], [-11.009, 2.555, 5.896], [-11.01, 0.59, 5.902], [-7.863, 2.554, 5.897], [-7.863, 0.59, 5.901], [-4.717, 2.552, 5.894], [-4.718, 0.588, 5.9], [-11.013, 5.114, 7.697], [-7.853, 5.111, 7.694], [-4.711, 5.105, 7.693], [-1.578, 5.105, 7.7], [-11.009, 3.219, 7.74], [-7.864, 3.218, 7.74], [-1.582, 3.212, 7.736], [-4.716, 3.213, 7.726], [-9.431, 0.597, 8.596], [-6.282, 0.588, 8.604], [-9.437, 2.56, 8.631], [-12.585, 0.587, 8.61], [-3.148, 0.575, 8.616], [-0.009, 2.549, 8.623], [-6.28, 2.55, 8.625], [-3.156, 2.538, 8.639], [-9.421, 5.137, 10.365], [-6.253, 0.013, 10.381], [-12.597, 5.115, 10.395], [-3.15, 5.088, 10.403], [-9.438, 3.245, 10.519], [-0.026, 3.23, 10.46], [-3.17, 3.206, 10.47], [-6.28, 3.228, 10.464], [-7.829, 0.623, 11.242], [-11.002, 0.663, 11.236], [-1.589, 0.562, 11.277], [-4.702, 0.615, 11.289], [-7.824, 2.575, 11.377], [-11.065, 2.65, 11.399], [-1.616, 2.6, 11.457], [-4.71, 2.65, 11.524], [-8.054, 0.07, 12.975], [-10.73, 5.435, 13.091], [-7.706, 3.166, 13.373], [-1.555, 0.398, 13.173], [-4.817, 0.532, 13.171], [-11.235, 3.504, 13.295], [-12.427, 0.996, 13.716], [-1.056, 2.657, 13.987], [-9.594, 2.804, 13.915], [-6.442, 5.395, 14.119], [-5.665, 3.418, 13.974], [-1.361, 4.39, 14.846], [-3.387, 1.789, 14.888], [-3.301, 4.308, 14.942], [-7.676, 4.229, 15.243], [-11.954, 4.428, 15.014], [-7.59, 1.747, 15.047], [-11.612, 1.908, 15.169], [-5.5, 0.708, 15.931], [-1.334, 0.788, 16.201], [-9.681, 0.83, 16.207], [-9.703, 3.384, 16.412], [-5.457, 3.26, 16.369], [-1.291, 3.297, 16.49], [-11.764, 5.162, 17.539], [-7.562, 5.081, 17.569], [-3.415, 5.072, 17.452], [-11.749, 2.591, 17.618], [-7.591, 2.509, 17.517], [-3.38, 2.495, 17.464], [-9.681, 4.284, 18.843], [-5.463, 4.231, 18.742], [-1.301, 4.296, 18.79], [-9.65, 1.714, 18.818], [-5.486, 1.667, 18.72], [-1.306, 1.717, 18.759], [-7.55, 3.37, 20.032], [-3.437, 3.372, 19.978], [-11.741, 3.41, 20.069], [-7.556, 0.816, 20.026], [-3.426, 0.846, 19.983], [-11.742, 0.886, 20.087], [-5.477, 2.533, 21.309], [-1.3, 2.554, 21.21], [-9.667, 2.538, 21.363], [-5.52, 5.097, 21.281], [-1.321, 5.115, 21.209], [-9.585, 5.106, 21.341]]}, "structure_relaxed_in_r2scan": {"lattice_angstrom": [[0.0, 5.098, 0.0], [-12.582, 0.0, 0.0], [5.26, -0.826, 38.434]], "species": ["V", "V", "V", "V", "V", "V", "V", "V", "V", "V", "V", "V", "N", "V", "V", "Ga", "Ga", "N", "N", "N", "Ga", "Ga", "N", "N", "Al", "Al", "Al", "N", "N", "Al", "Ga", "N", "N", "Ga", "N", "N", "Ga", "Ga", "N", "N", "Al", "Al", "N", "Al", "Al", "N", "N", "N", "N", "N", "Ga", "Ga", "Ga", "Ga", "Al", "N", "Al", "N", "Al", "N", "Al", "N", "Ga", "N", "Ga", "N", "Ga", "N", "Ga", "N", "Al", "N", "Al", "N", "Al", "N", "Al", "N", "Ga", "N", "Ga", "N", "Ga", "N", "Ga", "N", "Al", "N", "Al", "N", "Al", "N", "Al", "N", "Ga", "N", "Ga", "N", "Ga", "N", "Ga", "N", "Al", "N", "Al", "N", "Al", "N", "Al", "N", "Ga", "N", "Ga", "N", "Ga", "N", "Ga", "N", "Al", "N", "Al", "N", "Al", "N", "Al", "N", "Ga", "N", "Ga", "N", "Ga", "N", "Ga", "N", "Al", "Al", "Al", "Al", "N", "N", "N", "N", "N", "N", "Ga", "N", "N", "Ga", "Ga", "Ga", "Al", "Al", "Al", "Al", "N", "N", "N", "N", "N", "N", "N", "N", "Ga", "Ga", "Ga", "Ga", "Al", "V", "N", "V", "V", "N", "N", "V", "V", "N", "V", "N", "V", "V", "V", "V", "V", "V", "V", "V", "V", "V", "V", "V", "V", "V", "V", "V", "V", "V", "V", "V", "V", "V", "V", "V", "V", "V", "V", "V", "V", "V", "V", "V", "V", "V", "V", "V"], "cartesian_positions_angstrom": [[-0.223, 2.652, -16.14], [-8.77, 5.061, -16.142], [-4.449, 5.142, -16.078], [-8.744, 2.477, -16.029], [-0.217, 5.118, -15.868], [-4.477, 2.602, -15.704], [-6.679, 1.657, -14.972], [-6.675, 4.208, -14.963], [-2.382, 4.217, -14.787], [-2.074, 1.539, -14.71], [-10.717, 4.239, -14.686], [-10.886, 1.663, -14.611], [-0.184, 1.445, -14.477], [-4.647, 0.434, -13.832], [-8.49, 0.486, -13.855], [-0.253, 3.22, -13.502], [-8.759, 3.018, -13.512], [-10.202, 0.379, -13.173], [-2.864, 0.435, -13.149], [-6.548, 0.398, -13.252], [-3.318, 2.7, -13.016], [-5.822, 2.832, -13.06], [-0.02, 3.226, -11.441], [-9.361, 3.206, -11.465], [-9.555, 5.071, -11.376], [-3.106, 5.102, -11.317], [-6.358, 5.115, -11.36], [-3.149, 3.226, -11.184], [-6.253, 3.236, -11.237], [-12.581, 5.03, -11.125], [-10.965, 2.551, -10.606], [-7.937, 0.583, -10.475], [-4.731, 0.585, -10.454], [-1.538, 2.552, -10.437], [-11.041, 0.601, -10.398], [-1.552, 0.6, -10.397], [-7.877, 2.541, -10.473], [-4.719, 2.537, -10.338], [-11.001, 3.208, -8.715], [-1.552, 3.211, -8.612], [-7.882, 5.1, -8.647], [-4.732, 5.1, -8.621], [-7.868, 3.206, -8.641], [-11.002, 5.103, -8.592], [-1.575, 5.101, -8.573], [-4.718, 3.214, -8.55], [-6.309, 0.584, -7.729], [-3.152, 0.586, -7.712], [-9.437, 0.584, -7.714], [-12.576, 0.581, -7.7], [-12.549, 2.547, -7.735], [-9.445, 2.549, -7.746], [-6.313, 2.547, -7.703], [-3.131, 2.549, -7.697], [-6.295, 0.008, -5.904], [-6.296, 3.212, -5.894], [-3.148, 0.008, -5.891], [-3.14, 3.213, -5.891], [-12.579, 0.006, -5.888], [-12.575, 3.209, -5.914], [-9.434, 0.007, -5.898], [-9.441, 3.208, -5.921], [-7.864, 2.55, -4.994], [-7.864, 0.584, -4.994], [-4.718, 2.55, -4.994], [-4.718, 0.584, -4.994], [-1.573, 2.55, -4.994], [-1.573, 0.584, -4.994], [-11.009, 2.55, -4.994], [-11.009, 0.584, -4.994], [-4.718, 0.012, -3.178], [-4.718, 3.217, -3.178], [-1.573, 0.012, -3.178], [-1.573, 3.217, -3.178], [-11.009, 0.012, -3.178], [-11.009, 3.217, -3.178], [-7.864, 0.012, -3.178], [-7.864, 3.217, -3.178], [-6.291, 2.55, -2.27], [-6.291, 0.584, -2.27], [-3.145, 2.55, -2.27], [-3.145, 0.584, -2.27], [-12.582, 2.55, -2.27], [-12.582, 0.584, -2.27], [-9.436, 2.55, -2.27], [-9.436, 0.584, -2.27], [-3.145, 0.012, -0.454], [-3.145, 3.217, -0.454], [-12.582, 0.012, -0.454], [-12.582, 3.217, -0.454], [-9.436, 0.012, -0.454], [-9.436, 3.217, -0.454], [-6.291, 0.012, -0.454], [-6.291, 3.217, -0.454], [-4.718, 2.55, 0.454], [-4.718, 0.584, 0.454], [-1.573, 2.55, 0.454], [-1.573, 0.584, 0.454], [-11.009, 2.55, 0.454], [-11.009, 0.584, 0.454], [-7.864, 2.55, 0.454], [-7.864, 0.584, 0.454], [-1.573, 0.012, 2.27], [-1.573, 3.217, 2.27], [-11.009, 0.012, 2.27], [-11.009, 3.217, 2.27], [-7.864, 0.012, 2.27], [-7.864, 3.217, 2.27], [-4.718, 0.012, 2.27], [-4.718, 3.217, 2.27], [-3.145, 2.55, 3.178], [-3.145, 0.584, 3.178], [-12.582, 2.55, 3.178], [-12.582, 0.584, 3.178], [-9.436, 2.55, 3.178], [-9.436, 0.584, 3.178], [-6.291, 2.55, 3.178], [-6.291, 0.584, 3.178], [-12.582, 0.012, 4.994], [-12.582, 3.217, 4.994], [-9.436, 0.012, 4.994], [-9.436, 3.217, 4.994], [-6.291, 0.012, 4.994], [-6.291, 3.217, 4.994], [-3.145, 0.012, 4.994], [-3.145, 3.217, 4.994], [-1.575, 2.552, 5.917], [-1.572, 0.588, 5.894], [-11.01, 2.555, 5.91], [-11.01, 0.592, 5.89], [-7.863, 2.554, 5.907], [-7.864, 0.591, 5.886], [-4.715, 2.551, 5.907], [-4.717, 0.589, 5.884], [-11.018, 5.121, 7.703], [-7.854, 5.118, 7.696], [-4.708, 5.112, 7.696], [-1.577, 5.11, 7.712], [-11.013, 3.225, 7.73], [-7.863, 3.223, 7.724], [-1.58, 3.215, 7.734], [-4.712, 3.219, 7.716], [-9.434, 0.613, 8.577], [-6.281, 0.599, 8.578], [-9.437, 2.575, 8.64], [-12.583, 0.595, 8.605], [-3.147, 0.589, 8.598], [-0.01, 2.555, 8.653], [-6.275, 2.558, 8.636], [-3.157, 2.547, 8.672], [-9.427, 5.152, 10.367], [-6.244, 0.023, 10.377], [-12.596, 5.119, 10.418], [-3.154, 5.109, 10.412], [-9.43, 3.264, 10.489], [-0.014, 3.232, 10.467], [-3.174, 3.227, 10.476], [-6.284, 3.239, 10.442], [-7.828, 0.629, 11.207], [-11.0, 0.671, 11.245], [-1.589, 0.572, 11.259], [-4.704, 0.648, 11.263], [-7.824, 2.575, 11.369], [-11.038, 2.655, 11.411], [-1.624, 2.633, 11.5], [-4.716, 2.704, 11.574], [-8.007, 0.028, 12.927], [-10.701, 5.509, 13.128], [-7.732, 3.158, 13.331], [-1.573, 0.409, 13.159], [-4.8, 0.47, 13.157], [-11.166, 3.594, 13.252], [-12.48, 1.069, 13.739], [-1.237, 2.654, 14.018], [-9.645, 2.81, 13.907], [-6.458, 5.402, 14.065], [-5.665, 3.421, 13.994], [-1.442, 4.412, 14.838], [-3.462, 1.825, 14.897], [-3.368, 4.338, 14.988], [-7.731, 4.251, 15.224], [-12.045, 4.45, 14.893], [-7.67, 1.777, 15.018], [-11.698, 1.922, 15.21], [-5.539, 0.739, 15.856], [-1.38, 0.8, 16.26], [-9.714, 0.82, 16.167], [-9.75, 3.364, 16.395], [-5.514, 3.292, 16.361], [-1.315, 3.319, 16.495], [-11.759, 5.153, 17.537], [-7.617, 5.058, 17.555], [-3.474, 5.094, 17.459], [-11.775, 2.565, 17.632], [-7.638, 2.518, 17.497], [-3.446, 2.523, 17.473], [-9.695, 4.262, 18.845], [-5.51, 4.217, 18.715], [-1.328, 4.292, 18.785], [-9.692, 1.698, 18.812], [-5.527, 1.671, 18.648], [-1.333, 1.716, 18.743], [-7.58, 3.372, 19.962], [-3.494, 3.368, 19.912], [-11.751, 3.418, 20.023], [-7.583, 0.809, 19.947], [-3.457, 0.84, 19.896], [-11.765, 0.89, 20.043], [-5.504, 2.525, 21.246], [-1.334, 2.552, 21.116], [-9.689, 2.523, 21.305], [-5.546, 5.098, 21.213], [-1.338, 5.122, 21.118], [-9.614, 5.084, 21.264]]}}, {"contact_face": "(211)", "contact_strains_percent": [-0.6, -1.3], "area_angstrom2": 64.1, "formula": "Al32Ga36N72V59", "electron_barrier_eV": 1.5, "hole_barrier_eV": 2.68, "interface_energy_J_per_m2": 0.79, "rough_electron_barrier_at_the_opposite_face_eV": 1.03, "k_mesh": [6, 2, 1], "largest_force_eV_per_angstrom": 0.092, "relaxation_settled": true, "thickest_mixed_layer_angstrom": 1.9, "contact_atoms": 59, "contact_atoms_over_3.6_angstrom_from_the_semiconductors": 21, "structure_from_the_learned_potential": {"lattice_angstrom": [[0.0, 5.098, 0.0], [-12.582, 0.0, 0.0], [4.725, -0.958, 35.987]], "species": ["V", "V", "V", "V", "V", "V", "V", "V", "V", "V", "V", "V", "N", "Ga", "V", "V", "V", "N", "N", "Ga", "Ga", "V", "N", "Ga", "N", "Al", "N", "Al", "Al", "Al", "N", "N", "N", "N", "N", "N", "Ga", "N", "Ga", "Ga", "Ga", "Al", "N", "Al", "N", "Al", "N", "Al", "N", "Ga", "N", "Ga", "N", "Ga", "N", "Ga", "N", "Al", "N", "Al", "N", "Al", "N", "Al", "N", "Ga", "N", "Ga", "N", "Ga", "N", "Ga", "N", "Al", "N", "Al", "N", "Al", "N", "Al", "N", "Ga", "N", "Ga", "N", "Ga", "N", "Ga", "N", "Al", "N", "Al", "N", "Al", "N", "Al", "N", "Ga", "N", "Ga", "N", "Ga", "N", "Ga", "N", "Al", "N", "Al", "N", "Al", "N", "Al", "N", "Ga", "N", "Ga", "N", "Ga", "N", "Ga", "N", "Al", "Al", "Al", "Al", "N", "N", "N", "N", "N", "Ga", "N", "N", "Ga", "Ga", "N", "Ga", "Al", "Al", "Al", "N", "N", "N", "Al", "N", "N", "Ga", "N", "Ga", "N", "Ga", "N", "Ga", "V", "V", "V", "N", "V", "V", "V", "V", "N", "N", "V", "V", "V", "V", "V", "V", "V", "V", "V", "V", "V", "V", "V", "V", "V", "V", "V", "V", "V", "V", "V", "V", "V", "V", "V", "V", "V", "V", "V", "V", "V", "V", "V", "V", "V", "V"], "cartesian_positions_angstrom": [[-9.406, 3.072, -14.063], [-9.399, 0.514, -13.874], [-5.088, 0.319, -13.701], [-0.926, 2.883, -13.635], [-1.02, 0.306, -13.67], [-5.214, 2.88, -13.512], [-7.485, 3.951, -12.786], [-11.348, 3.819, -12.69], [-3.008, 3.589, -12.464], [-11.483, 1.19, -12.53], [-7.204, 1.29, -12.438], [-3.06, 0.858, -11.856], [-6.169, 2.809, -11.749], [-9.382, 2.316, -11.696], [-5.493, 4.723, -11.391], [-9.4, 4.874, -11.401], [-0.636, 4.792, -11.312], [-7.468, 5.082, -10.78], [-11.291, 5.065, -10.775], [-1.575, 2.631, -10.497], [-4.409, 2.612, -10.486], [-7.503, 3.184, -10.424], [-4.495, 0.716, -10.329], [-11.422, 2.879, -10.409], [-1.736, 0.717, -10.299], [-11.063, 5.062, -8.684], [-4.703, 3.24, -8.646], [-7.808, 5.123, -8.637], [-4.656, 5.136, -8.587], [-1.619, 5.118, -8.556], [-1.59, 3.229, -8.596], [-11.054, 3.183, -8.585], [-7.84, 3.222, -8.577], [-9.444, 0.572, -7.856], [0.009, 0.58, -7.739], [-6.275, 0.599, -7.735], [-9.45, 2.534, -7.756], [-3.145, 0.602, -7.64], [-3.143, 2.55, -7.682], [-6.24, 2.549, -7.698], [-0.046, 2.532, -7.672], [-6.284, 0.01, -5.883], [-6.286, 3.216, -5.914], [-3.145, 0.006, -5.851], [-3.149, 3.22, -5.893], [-12.581, 0.006, -5.885], [-12.584, 3.215, -5.896], [-9.439, 0.0, -5.911], [-9.44, 3.201, -5.948], [-7.864, 2.55, -4.994], [-7.864, 0.584, -4.994], [-4.718, 2.55, -4.994], [-4.718, 0.584, -4.994], [-1.573, 2.55, -4.994], [-1.573, 0.584, -4.994], [-11.009, 2.55, -4.994], [-11.009, 0.584, -4.994], [-4.718, 0.012, -3.178], [-4.718, 3.217, -3.178], [-1.573, 0.012, -3.178], [-1.573, 3.217, -3.178], [-11.009, 0.012, -3.178], [-11.009, 3.217, -3.178], [-7.864, 0.012, -3.178], [-7.864, 3.217, -3.178], [-6.291, 2.55, -2.27], [-6.291, 0.584, -2.27], [-3.145, 2.55, -2.27], [-3.145, 0.584, -2.27], [-12.582, 2.55, -2.27], [-12.582, 0.584, -2.27], [-9.436, 2.55, -2.27], [-9.436, 0.584, -2.27], [-3.145, 0.012, -0.454], [-3.145, 3.217, -0.454], [-12.582, 0.012, -0.454], [-12.582, 3.217, -0.454], [-9.436, 0.012, -0.454], [-9.436, 3.217, -0.454], [-6.291, 0.012, -0.454], [-6.291, 3.217, -0.454], [-4.718, 2.55, 0.454], [-4.718, 0.584, 0.454], [-1.573, 2.55, 0.454], [-1.573, 0.584, 0.454], [-11.009, 2.55, 0.454], [-11.009, 0.584, 0.454], [-7.864, 2.55, 0.454], [-7.864, 0.584, 0.454], [-1.573, 0.012, 2.27], [-1.573, 3.217, 2.27], [-11.009, 0.012, 2.27], [-11.009, 3.217, 2.27], [-7.864, 0.012, 2.27], [-7.864, 3.217, 2.27], [-4.718, 0.012, 2.27], [-4.718, 3.217, 2.27], [-3.145, 2.55, 3.178], [-3.145, 0.584, 3.178], [-12.582, 2.55, 3.178], [-12.582, 0.584, 3.178], [-9.436, 2.55, 3.178], [-9.436, 0.584, 3.178], [-6.291, 2.55, 3.178], [-6.291, 0.584, 3.178], [-12.582, 0.012, 4.994], [-12.582, 3.217, 4.994], [-9.436, 0.012, 4.994], [-9.436, 3.217, 4.994], [-6.291, 0.012, 4.994], [-6.291, 3.217, 4.994], [-3.145, 0.012, 4.994], [-3.145, 3.217, 4.994], [-1.578, 2.551, 5.882], [-1.574, 0.589, 5.901], [-11.008, 2.551, 5.883], [-11.003, 0.587, 5.911], [-7.857, 2.554, 5.9], [-7.867, 0.586, 5.925], [-4.722, 2.552, 5.896], [-4.717, 0.587, 5.901], [-1.59, 5.104, 7.686], [-4.718, 5.103, 7.692], [-10.979, 5.104, 7.706], [-7.859, 5.112, 7.734], [-11.013, 3.213, 7.72], [-1.599, 3.214, 7.72], [-4.728, 3.214, 7.732], [-7.843, 3.216, 7.743], [-12.575, 0.594, 8.579], [-0.023, 2.552, 8.569], [-3.153, 0.575, 8.619], [-6.266, 0.591, 8.62], [-9.428, 2.54, 8.585], [-3.17, 2.535, 8.629], [-9.438, 0.579, 8.693], [-6.276, 2.552, 8.668], [-0.018, 5.101, 10.308], [-3.172, 5.073, 10.391], [-6.254, 5.125, 10.4], [-9.447, 3.211, 10.396], [-0.038, 3.197, 10.436], [-3.178, 3.201, 10.452], [-9.356, 5.105, 10.535], [-6.266, 3.248, 10.542], [-1.58, 0.561, 11.295], [-11.012, 2.529, 11.273], [-7.739, 0.662, 11.34], [-7.914, 2.55, 11.335], [-4.683, 0.63, 11.428], [-1.612, 2.549, 11.446], [-11.071, 0.434, 11.512], [-4.672, 2.641, 11.576], [-0.326, 4.557, 12.696], [-5.964, 0.706, 13.009], [-2.794, 0.645, 13.04], [-8.449, 3.38, 13.143], [-10.422, 4.006, 13.293], [-11.078, 1.372, 13.515], [-6.597, 3.603, 13.56], [-2.702, 3.536, 13.739], [-11.868, 3.103, 14.105], [-2.673, 1.764, 14.607], [-8.766, 2.091, 14.581], [-0.69, 1.918, 14.674], [-4.624, 1.974, 14.769], [-8.692, 4.664, 14.722], [-4.672, 4.511, 14.866], [-0.406, 4.523, 14.937], [-10.88, 2.952, 15.869], [-6.717, 0.287, 15.879], [-2.594, 0.362, 15.997], [-10.853, 0.43, 15.949], [-6.752, 2.835, 15.971], [-2.544, 2.938, 16.231], [-0.41, 1.189, 17.262], [-4.664, 1.124, 17.273], [-8.841, 1.18, 17.171], [-0.372, 3.729, 17.296], [-4.679, 3.686, 17.282], [-8.828, 3.721, 17.178], [-2.494, 1.993, 18.53], [-6.796, 1.985, 18.45], [-10.911, 1.995, 18.501], [-2.481, 4.569, 18.544], [-6.812, 4.55, 18.451], [-10.896, 4.553, 18.493], [-4.652, 2.89, 19.639], [-8.887, 2.818, 19.757], [-0.37, 2.836, 19.808], [-4.659, 0.33, 19.681], [-8.889, 0.291, 19.767], [-0.349, 0.315, 19.82], [-6.798, 3.732, 20.938], [-10.908, 3.596, 21.109], [-2.497, 3.756, 20.968], [-6.814, 1.168, 20.936], [-10.89, 1.084, 21.168], [-2.472, 1.189, 20.962]]}, "structure_relaxed_in_r2scan": {"lattice_angstrom": [[0.0, 5.098, 0.0], [-12.582, 0.0, 0.0], [4.825, -1.002, 35.888]], "species": ["V", "V", "V", "V", "V", "V", "V", "V", "V", "V", "V", "V", "N", "Ga", "V", "V", "V", "N", "N", "Ga", "Ga", "V", "N", "Ga", "N", "Al", "N", "Al", "Al", "Al", "N", "N", "N", "N", "N", "N", "Ga", "N", "Ga", "Ga", "Ga", "Al", "N", "Al", "N", "Al", "N", "Al", "N", "Ga", "N", "Ga", "N", "Ga", "N", "Ga", "N", "Al", "N", "Al", "N", "Al", "N", "Al", "N", "Ga", "N", "Ga", "N", "Ga", "N", "Ga", "N", "Al", "N", "Al", "N", "Al", "N", "Al", "N", "Ga", "N", "Ga", "N", "Ga", "N", "Ga", "N", "Al", "N", "Al", "N", "Al", "N", "Al", "N", "Ga", "N", "Ga", "N", "Ga", "N", "Ga", "N", "Al", "N", "Al", "N", "Al", "N", "Al", "N", "Ga", "N", "Ga", "N", "Ga", "N", "Ga", "N", "Al", "Al", "Al", "Al", "N", "N", "N", "N", "N", "Ga", "N", "N", "Ga", "Ga", "N", "Ga", "Al", "Al", "Al", "N", "N", "N", "Al", "N", "N", "Ga", "N", "Ga", "N", "Ga", "N", "Ga", "V", "V", "V", "N", "V", "V", "V", "V", "N", "N", "V", "V", "V", "V", "V", "V", "V", "V", "V", "V", "V", "V", "V", "V", "V", "V", "V", "V", "V", "V", "V", "V", "V", "V", "V", "V", "V", "V", "V", "V", "V", "V", "V", "V", "V", "V"], "cartesian_positions_angstrom": [[-9.508, 3.133, -14.065], [-9.477, 0.565, -13.872], [-5.162, 0.374, -13.666], [-1.015, 2.937, -13.593], [-1.092, 0.34, -13.658], [-5.289, 2.941, -13.518], [-7.538, 3.971, -12.787], [-11.434, 3.825, -12.655], [-3.072, 3.683, -12.439], [-11.528, 1.177, -12.5], [-7.23, 1.299, -12.447], [-3.089, 0.917, -11.836], [-6.224, 2.833, -11.726], [-9.401, 2.33, -11.728], [-5.482, 4.736, -11.403], [-9.397, 4.888, -11.394], [-0.618, 4.9, -11.292], [-7.469, 5.085, -10.772], [-11.258, 5.057, -10.71], [-1.518, 2.668, -10.579], [-4.441, 2.646, -10.466], [-7.564, 3.206, -10.429], [-4.504, 0.747, -10.315], [-11.374, 2.873, -10.388], [-1.764, 0.776, -10.286], [-11.054, 5.064, -8.694], [-4.695, 3.253, -8.61], [-7.818, 5.112, -8.654], [-4.664, 5.144, -8.592], [-1.618, 5.136, -8.564], [-1.572, 3.252, -8.624], [-11.052, 3.184, -8.546], [-7.828, 3.205, -8.55], [-9.438, 0.57, -7.82], [0.006, 0.588, -7.727], [-6.282, 0.598, -7.729], [-9.444, 2.528, -7.752], [-3.145, 0.615, -7.636], [-3.125, 2.564, -7.71], [-6.233, 2.546, -7.7], [-0.051, 2.54, -7.682], [-6.288, 0.009, -5.899], [-6.285, 3.215, -5.894], [-3.145, 0.009, -5.866], [-3.144, 3.219, -5.889], [-12.581, 0.008, -5.9], [-12.587, 3.215, -5.882], [-9.438, 0.001, -5.929], [-9.438, 3.2, -5.925], [-7.864, 2.55, -4.994], [-7.864, 0.584, -4.994], [-4.718, 2.55, -4.994], [-4.718, 0.584, -4.994], [-1.573, 2.55, -4.994], [-1.573, 0.584, -4.994], [-11.009, 2.55, -4.994], [-11.009, 0.584, -4.994], [-4.718, 0.012, -3.178], [-4.718, 3.217, -3.178], [-1.573, 0.012, -3.178], [-1.573, 3.217, -3.178], [-11.009, 0.012, -3.178], [-11.009, 3.217, -3.178], [-7.864, 0.012, -3.178], [-7.864, 3.217, -3.178], [-6.291, 2.55, -2.27], [-6.291, 0.584, -2.27], [-3.145, 2.55, -2.27], [-3.145, 0.584, -2.27], [-12.582, 2.55, -2.27], [-12.582, 0.584, -2.27], [-9.436, 2.55, -2.27], [-9.436, 0.584, -2.27], [-3.145, 0.012, -0.454], [-3.145, 3.217, -0.454], [-12.582, 0.012, -0.454], [-12.582, 3.217, -0.454], [-9.436, 0.012, -0.454], [-9.436, 3.217, -0.454], [-6.291, 0.012, -0.454], [-6.291, 3.217, -0.454], [-4.718, 2.55, 0.454], [-4.718, 0.584, 0.454], [-1.573, 2.55, 0.454], [-1.573, 0.584, 0.454], [-11.009, 2.55, 0.454], [-11.009, 0.584, 0.454], [-7.864, 2.55, 0.454], [-7.864, 0.584, 0.454], [-1.573, 0.012, 2.27], [-1.573, 3.217, 2.27], [-11.009, 0.012, 2.27], [-11.009, 3.217, 2.27], [-7.864, 0.012, 2.27], [-7.864, 3.217, 2.27], [-4.718, 0.012, 2.27], [-4.718, 3.217, 2.27], [-3.145, 2.55, 3.178], [-3.145, 0.584, 3.178], [-12.582, 2.55, 3.178], [-12.582, 0.584, 3.178], [-9.436, 2.55, 3.178], [-9.436, 0.584, 3.178], [-6.291, 2.55, 3.178], [-6.291, 0.584, 3.178], [-12.582, 0.012, 4.994], [-12.582, 3.217, 4.994], [-9.436, 0.012, 4.994], [-9.436, 3.217, 4.994], [-6.291, 0.012, 4.994], [-6.291, 3.217, 4.994], [-3.145, 0.012, 4.994], [-3.145, 3.217, 4.994], [-1.58, 2.555, 5.902], [-1.574, 0.592, 5.897], [-11.011, 2.551, 5.892], [-11.009, 0.591, 5.892], [-7.856, 2.554, 5.91], [-7.868, 0.59, 5.906], [-4.723, 2.553, 5.91], [-4.715, 0.591, 5.891], [-1.601, 5.117, 7.704], [-4.729, 5.116, 7.705], [-11.0, 5.111, 7.7], [-7.87, 5.122, 7.735], [-11.032, 3.22, 7.705], [-1.608, 3.224, 7.722], [-4.735, 3.224, 7.722], [-7.853, 3.225, 7.724], [-12.584, 0.608, 8.581], [-0.033, 2.568, 8.599], [-3.16, 0.598, 8.619], [-6.28, 0.607, 8.599], [-9.44, 2.549, 8.585], [-3.185, 2.558, 8.657], [-9.467, 0.592, 8.642], [-6.286, 2.566, 8.683], [-0.017, 5.132, 10.338], [-3.194, 5.114, 10.425], [-6.315, 5.15, 10.418], [-9.456, 3.236, 10.363], [-0.052, 3.223, 10.439], [-3.209, 3.233, 10.46], [-9.396, 5.121, 10.509], [-6.288, 3.27, 10.514], [-1.576, 0.583, 11.308], [-11.007, 2.577, 11.281], [-7.826, 0.68, 11.247], [-7.923, 2.556, 11.336], [-4.73, 0.652, 11.376], [-1.641, 2.608, 11.476], [-11.076, 0.44, 11.538], [-4.707, 2.679, 11.602], [-0.263, 4.599, 12.76], [-5.744, 0.678, 13.084], [-2.538, 0.65, 13.154], [-8.416, 3.325, 13.156], [-10.375, 3.95, 13.343], [-10.96, 1.36, 13.489], [-6.593, 3.489, 13.626], [-2.488, 3.5, 13.826], [-11.832, 3.058, 14.108], [-2.553, 1.763, 14.704], [-8.73, 2.048, 14.63], [-0.577, 1.849, 14.737], [-4.509, 1.908, 14.723], [-8.657, 4.643, 14.747], [-4.559, 4.462, 14.791], [-0.314, 4.489, 14.993], [-10.808, 2.92, 15.89], [-6.656, 0.23, 15.82], [-2.522, 0.314, 16.04], [-10.781, 0.401, 15.985], [-6.665, 2.791, 15.952], [-2.48, 2.907, 16.306], [-0.29, 1.163, 17.317], [-4.633, 1.088, 17.25], [-8.793, 1.138, 17.157], [-0.3, 3.708, 17.346], [-4.645, 3.668, 17.28], [-8.781, 3.68, 17.207], [-2.443, 1.976, 18.532], [-6.781, 1.941, 18.365], [-10.846, 1.999, 18.51], [-2.442, 4.546, 18.542], [-6.764, 4.508, 18.4], [-10.838, 4.547, 18.529], [-4.651, 2.868, 19.561], [-8.85, 2.799, 19.716], [-0.308, 2.838, 19.776], [-4.643, 0.304, 19.609], [-8.837, 0.252, 19.728], [-0.305, 0.3, 19.814], [-6.773, 3.708, 20.863], [-10.879, 3.615, 21.074], [-2.48, 3.75, 20.866], [-6.819, 1.126, 20.848], [-10.853, 1.106, 21.206], [-2.46, 1.181, 20.868]]}}], "notes_on_the_results": {"notes": ["in cells 1 and 2 the two interfaces together hold much more N than the semiconductor's formula gives, as the search could add and remove atoms; a real contact with less N to draw on could have another barrier", "the relaxation of cell 2 stopped before it had settled, so those values aren't a fully relaxed interface's", "in 2 of its 4 cells the two crystals have mixed, so the interface isn't abrupt: the barrier there is that of the mixed layer found, and not of the contact's own crystal and face, and the interface energy includes the heat of that reaction, as far as this thin cell and short search let it go", "the search could add or remove atoms at the chemical potentials given, as if from a reservoir, and the interface energy includes what that gained; had the two crystals been their only source, with pure elements left over or the alloy's proportions shifted, the same cells would give 0.93 J/m², or less if those elements reacted in turn"]}, "run_times": ["structure search with the learned potential PET-MAD, 5 runs (152 to 214 atoms): 511 to 784 s each on 16 vCPUs (AMD EPYC, Intel Xeon).", "r²SCAN relaxation in our DFT code, 4 runs (152 to 214 atoms): 457 to 791 s each on 16 vCPUs (Intel Xeon).", "r²SCAN single point in our DFT code (152 atoms): 3,125 s on 16 vCPUs (Intel Xeon).", "r²SCAN single point in our DFT code, 3 runs (199 to 214 atoms): 245 to 288 s each on 16 vCPUs (Intel Xeon)."]}